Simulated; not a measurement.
{"formula": "Gd2Cu(SO4)2(TeO3)2", "space_group": "P-1", "property": "dielectric response", "method": {"name": "r²SCAN finite displacements for the vibrations and the Born charges, by forces and Berry phases, and HSE06 perturbation theory for the electronic permittivity, at 0 K, in its magnetic order", "program": "dft", "known_error": "In our tests of this method on magnetic insulators in which HSE06 gave a value, most of them with a U, the electronic permittivity was typically 5% from the measured one (12 crystals, whose mean errors reached 10%), and the static one typically 7% (15, many measured at room temperature, whose mean errors reached 21%)."}, "notes": ["Perturbation theory here doesn't take r²SCAN with spin, so the electronic permittivity is HSE06's, on the same structure.", "The indices and the reflectance, at normal incidence, hold well below the gap and above the vibrations, and the polarisability is by Clausius and Mossotti's relation. A single permittivity is a mean over directions, and the single index and the reflectance follow from the mean electronic permittivity. The principal indices are listed lowest first, and the birefringence is their spread.", "Tensors have x along a and y in the plane of a and b, and a Born tensor is that of the atom at its site's listed position, with a row for each direction of the field. An element's sites are numbered in the structure's order.", "The listed frequencies are harmonic, at Γ and transverse, with each degenerate set given once. Stability away from Γ wasn't calculated.", "The values leave out spin–orbit coupling.", "The remaining notes are on the crystal's structure and ground state.", "r²SCAN can choose the wrong magnetic order, or give one to a crystal that really has none."], "caution": "The crystal's structure or ground state is in some doubt; see the notes after the results.", "structure": {"cell": {"a": 5.19, "b": 7.913, "c": 8.203, "alpha": 62.19, "beta": 74.17, "gamma": 85.37}, "sites": [["Gd", "2i", 0.0676, 0.25, 0.5203], ["Cu", "1a", 0, 0, 0], ["Te", "2i", 0.4923, 0.7298, 0.1504], ["S", "2i", 0.256, 0.7452, 0.753], ["O", "2i", 0.1387, 0.7444, 0.9365], ["O", "2i", 0.1493, 0.5835, 0.7422], ["O", "2i", 0.1791, 0.9191, 0.595], ["O", "2i", 0.2539, 0.9281, 0.1534], ["O", "2i", 0.2584, 0.5613, 0.3861], ["O", "2i", 0.2703, 0.1858, 0.7606], ["O", "2i", 0.4499, 0.2605, 0.2822]], "relaxed_in": "r²SCAN", "starting_structure": "a measured one from the Crystallography Open Database"}, "values": {"static_permittivity": 9.38, "electronic_permittivity": 3.32, "ionic_permittivity": 6.06, "refractive_index": 1.82, "principal_refractive_indices": [1.754, 1.844, 1.869], "birefringence": 0.115, "reflectance_below_the_gap": 0.085, "electronic_polarisability_Å3_per_formula_unit": 29.8, "static_permittivity_tensor": [[10.2, 0.33, 0.02], [0.33, 9.03, -0.95], [0.02, -0.95, 8.89]], "electronic_permittivity_tensor": [[3.49, 0.02, 0.01], [0.02, 3.2, -0.15], [0.01, -0.15, 3.28]], "born_charges_e": [{"site": "Gd", "mean": 4.22, "tensor": [[4.29, -0.15, 0.13], [0.15, 3.98, 0.21], [-0.02, 0.01, 4.41]]}, {"site": "Cu", "mean": 1.99, "tensor": [[2.4, 0.02, -0.21], [-0.18, 1.7, -0.43], [-0.06, 0.02, 1.87]]}, {"site": "Te", "mean": 3.78, "tensor": [[4.48, 0.06, -0.13], [0.17, 3.5, -0.73], [0.07, -0.96, 3.37]]}, {"site": "S", "mean": 3.84, "tensor": [[3.67, -0.02, 0.49], [-0.27, 3.96, 0.6], [-0.13, 0.51, 3.89]]}, {"site": "O1", "mean": -1.68, "tensor": [[-1.3, 0, -0.21], [0.1, -1.58, -0.93], [0, -0.88, -2.17]]}, {"site": "O2", "mean": -1.73, "tensor": [[-1.64, -0.21, -0.53], [-0.29, -2.25, -0.11], [-0.45, -0.04, -1.29]]}, {"site": "O3", "mean": -1.78, "tensor": [[-1.46, 0.22, -0.74], [0.27, -2.16, 0.45], [-0.61, 0.39, -1.73]]}, {"site": "O4", "mean": -1.88, "tensor": [[-2.15, 0.74, 0.29], [0.45, -1.74, 0.25], [-0.13, 0.75, -1.75]]}, {"site": "O5", "mean": -2.05, "tensor": [[-1.7, 0.08, 0.97], [-0.4, -2.03, 0.93], [1.03, 0.53, -2.43]]}, {"site": "O6", "mean": -1.99, "tensor": [[-2.83, -1.11, -0.78], [-0.59, -1.31, -0.1], [-0.36, -0.05, -1.83]]}, {"site": "O7", "mean": -1.73, "tensor": [[-2.55, 0.38, 0.62], [0.51, -1.22, -0.34], [0.63, -0.27, -1.41]]}], "infrared_active_frequencies_cm-1": [90, 96, 122, 135, 157, 162, 171, 177, 186, 205, 208, 226, 246, 282, 309, 397, 398, 429, 488, 491, 576, 596, 607, 652, 679, 742, 983, 1045, 1115, 1187], "permittivity_that_each_adds": [0.15, 0.13, 0.52, 0.37, 0.61, 0.67, 0.08, 0.4, 0.18, 0.49, 0.21, 0.17, 0.14, 0.33, 0.25, 0.02, 0.06, 0.17, 0.08, 0.08, 0.02, 0.11, 0.21, 0.14, 0.12, 0.05, 0.03, 0.07, 0.09, 0.1], "other_optical_frequencies_cm-1": [72, 90, 102, 113, 128, 134, 147, 164, 170, 181, 194, 210, 225, 265, 321, 368, 423, 427, 455, 491, 590, 596, 618, 655, 688, 755, 1000, 1069, 1111, 1177], "highest_polar_longitudinal_frequency_cm-1": 1249}, "ground_state": {"method": "r²SCAN", "program": "dft", "energy_above_hull_meV_per_atom": 0, "magnetic_order": "antiferromagnetic"}, "notes_on_the_results": {"notes": ["Of the 6.06 that the ions add to the mean permittivity, 0.67 comes from the vibration at 162 cm⁻¹ (kinetic energy 33% O, 21% Gd, 20% Cu and 17% Te), 0.61 from that at 157 cm⁻¹ (53% O, 19% Cu and 16% Gd) and 0.52 from that at 122 cm⁻¹ (32% Gd, 31% O, 14% Cu and 13% Te). The lowest vibration that adds 0.1 or more is at 90 cm⁻¹ (26% Gd, 25% O, 25% Te and 19% Cu), and adds 0.15. The polar vibrations' mean frequency, weighted by what each adds and taken over inverse squares, is 178 cm⁻¹.", "The lowest optical vibration's kinetic energy is 49% O, 35% Gd and 11% Te, and the highest one's 55% O and 45% S.", "The structure's symmetry forbids piezoelectricity.", "For comparison, the crystal was relaxed again and calculated wholly in PBEsol, with a U of 7 eV on Cu. Its volume there is 2.1% smaller. Its gap on the k-mesh is then 2.27 eV. That gives a mean electronic permittivity of 3.96 and a static one of 11.4, with the lowest vibration at 77 cm⁻¹. That relaxation, and any run in PBEsol with phonons or Berry phases, count in this record's times, but not in its values.", "The remaining notes are on the crystal's structure and ground state.", "Without a U, the gap in r²SCAN of a compound with moments on an open d shell can be several times too narrow."]}, "run_times": {"this_property": ["r²SCAN finite-difference Γ-point phonons with their ground state (42 atoms, 36 k-points, spin-polarised): 47 min on 16 vCPUs (AMD EPYC).", "r²SCAN single point with Berry-phase polarisation, 64 runs (42 atoms, 4×4×4 k-mesh, spin-polarised): 41 s to 2.4 min each on 16 vCPUs, summing to 2.0 h.", "HSE06 single point (42 atoms, 12 k-points, spin-polarised): 66 s on 16 vCPUs (AMD EPYC).", "HSE06 DFPT permittivity and Born charges with their ground state (42 atoms, 12 k-points, further k-points of its own for the field's response, spin-polarised): 13 min on 32 vCPUs (AMD EPYC).", "PBEsol+U single point, 3 runs (42 atoms, spin-polarised): from 15 s (3×3×3 k-mesh) to 45 s (80 k-points) on 16 vCPUs (AMD EPYC), summing to 76 s.", "PBEsol+U search for the lowest filling of the orbitals (42 atoms, 8 k-points, spin-polarised, light settings): 33 s on 4 vCPUs (AMD EPYC).", "PBEsol+U relaxation (42 atoms, 3×3×3 k-mesh, spin-polarised, 9 steps): 54 s on 16 vCPUs (AMD EPYC).", "PBEsol+U single point with band energies, 2 runs (42 atoms, 80 k-points, spin-polarised): 77 s (bands at 77 k-points) and 82 s (bands at 75 k-points) on 16 vCPUs (AMD EPYC).", "PBEsol+U DFPT Γ-point phonons, permittivity and Born charges with their ground state (42 atoms, 36 k-points, further k-points of its own for the field's response, spin-polarised): 9.7 min on 16 vCPUs (AMD EPYC).", "Together these used 56 vCPU-hours."]}}